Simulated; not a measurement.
{"material": "Tb on c-BN(110)", "family": "contacts to nitride semiconductors", "design": {"semiconductor": "c-BN", "face": "(110)", "contact": "Tb"}, "name": "Tb on c-BN(110)", "semiconductor": "c-BN", "semiconductor_face": "(110)", "contact": "Tb", "contact_structure": "hcp", "contact_space_group": "P6_3/mmc", "spin": "none, so any magnetic order is left out", "terminating_element": null, "segregated_element": null, "method": "Periodic cells of alternating semiconductor and contact, each with two interfaces and its own orientation of the contact, which takes the strain. The learned potential PET-MAD chose each cell's endings and arrangement. Our DFT code then relaxed all but the semiconductor's middle in r²SCAN (PAW, 480 eV). That build's own runs of the bulk crystals set its energies and levels against tables of the crystals' lattices, energies of formation and HSE06 band edges. Those tables and the comparison with measurements were made beforehand, with older builds of our DFT code. A barrier joins r²SCAN's Fermi level to the bulk's HSE06 band edges through the electrostatic potential in that middle, with spin–orbit coupling in the valence edge. It and the interface energy are means of the cell's two interfaces. The interface energy is against the bulk semiconductor and the strained contact, whose strain energy is the learned potential's, at the chemical potentials given, which are in the middle of any range that is left free, and against the pure element for any added atoms. That with no reservoir has each cell at the potentials that favour it least, of those that the two crystals allow. A relaxation has settled once its forces are under 0.12 eV/Å and the next step promises under 0.03 eV, or once they are under 0.35 eV/Å and two steps have gained under 0.03 eV.", "check_against_measurements": {"summary": "This method failed its comparison with measurements on such contacts. Against published electron barriers of 13 contacts on GaN and AlN, it was 1.16 eV off (root mean square), though studies of n-type and p-type layers differ by more than that among themselves. Within one study, the difference between two contacts was 1.00 eV off, which is worse than the 0.42 eV of predicting none. AlGaN₂, BN, most compounds and interface energies are unchecked. That comparison came before the search was made to favour stoichiometric faces, and a rerun of most of its cases was still worse than predicting none. The calculated gaps of GaN and AlN are 3.15 and 5.61 eV, against a measured 3.43 (Liu et al., MRS Proceedings) and 6.02 (Physical Review B 82, 075208, 2010). So these values are this method's, and aren't known to be a real contact's.", "properties": {}}, "notes": ["the 4f electrons of Tb are held in the core, as for a trivalent atom", "every interface is clean and at 0 K; the search lets the outer 3 to 4 Å of each crystal mix, which for a reactive metal can take up most or all of the contact, as that may be only 11 Å thick", "the search is short and can miss the lowest arrangement, and the barriers have no image lowering or band bending", "the k-mesh is shifted to leave out the zone's centre, so states at a band's very edge aren't sampled; a negative barrier means that the Fermi level lies in the band, and its size is rough", "VASP supplied the band edges' small steps from the k-mesh to the true extrema, and the spin–orbit shift", "the learned potential was given Y in place of Tb"], "caution": "Some of these results are doubtful; see the notes after them.", "electron_barrier_eV": 2.86, "hole_barrier_eV": 2.92, "hse06_band_gap_eV": 5.78, "interface_energy_J_per_m2": 0.59, "interface_energy_with_no_reservoir_J_per_m2": 1.97, "values_are": "means over the cells", "cells_without_a_result": 0, "barrier_standard_error_eV": 0.74, "barrier_standard_error_is": "from the difference between a cell's two interfaces", "chemical_potentials_against_the_elements_eV": {"B": -1.32, "N": -1.32, "Tb": 0.0}, "cells": [{"contact_face": "(10-11)", "contact_strains_percent": [5.2, -6.9], "area_angstrom2": 46.2, "formula": "B66N72Tb19", "electron_barrier_eV": 2.86, "hole_barrier_eV": 2.92, "interface_energy_J_per_m2": 0.59, "rough_electron_barriers_at_the_semiconductors_upper_and_lower_faces_from_the_field_in_its_middle_eV": [2.11, 3.6], "k_mesh": [4, 4, 1], "largest_force_eV_per_angstrom": 0.323, "relaxation_settled": true, "thickest_mixed_layer_angstrom": 1.7, "contact_atoms": 19, "contact_atoms_over_3.6_angstrom_from_the_semiconductors": 6, "structure_from_the_learned_potential": {"lattice_angstrom": [[-5.11, 3.613, 0.0], [-2.555, -7.227, 0.0], [-1.056, 4.255, 30.88]], "species": ["Tb", "Tb", "N", "Tb", "N", "Tb", "B", "Tb", "N", "N", "N", "B", "N", "B", "B", "B", "N", "N", "N", "B", "N", "B", "N", "B", "N", "N", "B", "B", "B", "N", "B", "B", "N", "N", "B", "B", "N", "B", "N", "N", "N", "N", "B", "B", "N", "N", "N", "N", "N", "B", "B", "B", "B", "B", "N", "N", "N", "N", "N", "B", "B", "B", "B", "B", "N", "N", "N", "N", "N", "B", "B", "B", "B", "B", "N", "N", "N", "N", "N", "B", "B", "B", "B", "B", "N", "N", "N", "N", "N", "B", "B", "B", "B", "B", "N", "N", "N", "N", "N", "B", "B", "B", "B", "B", "B", "B", "B", "N", "N", "N", "N", "B", "N", "B", "B", "B", "N", "N", "B", "N", "B", "N", "N", "B", "B", "B", "N", "N", "N", "B", "B", "N", "N", "B", "B", "B", "N", "N", "N", "B", "N", "Tb", "Tb", "N", "Tb", "Tb", "N", "Tb", "Tb", "Tb", "Tb", "Tb", "Tb", "Tb", "Tb", "Tb", "Tb"], "cartesian_positions_angstrom": [[-5.833, -0.224, -12.355], [-4.714, 3.227, -11.535], [-4.92, 0.879, -10.669], [-2.591, -1.759, -10.068], [-6.832, -3.457, -9.371], [-4.721, -4.379, -9.272], [-4.912, 1.129, -9.22], [-6.084, -1.196, -9.087], [-4.108, -2.303, -8.632], [-1.089, -2.39, -8.555], [-3.72, 1.057, -8.373], [-2.624, -7.199, -8.304], [-1.284, 0.865, -8.287], [-2.567, 0.239, -8.067], [-3.933, -1.785, -7.179], [-1.239, -1.798, -7.146], [-2.585, -0.895, -7.093], [-5.07, 2.762, -7.034], [-2.529, -4.616, -7.026], [-3.792, 1.859, -7.007], [-5.07, -4.564, -6.958], [-3.816, -5.416, -6.935], [-5.184, -0.95, -6.93], [-6.406, -1.638, -6.633], [-1.28, -2.689, -5.809], [-3.828, -2.723, -5.82], [-2.557, -3.582, -5.795], [-5.119, 0.028, -5.753], [-5.077, -3.638, -5.76], [-3.842, 0.902, -5.755], [-2.569, -0.001, -5.724], [-2.566, -7.234, -5.718], [-1.282, 0.877, -5.711], [-6.391, -2.753, -5.706], [-3.839, -1.813, -4.504], [-1.281, -1.805, -4.49], [-2.567, -0.914, -4.48], [-3.824, 1.805, -4.467], [-2.552, -4.508, -4.477], [-5.108, 2.697, -4.472], [-5.117, -0.894, -4.461], [-5.1, -4.518, -4.455], [-3.833, -5.418, -4.454], [-6.384, -1.795, -4.42], [-3.832, -2.71, -3.194], [-3.832, 0.903, -3.194], [-1.278, -2.71, -3.194], [-3.832, -6.323, -3.194], [-6.387, -2.71, -3.194], [-2.555, 0.0, -3.194], [-5.11, -3.613, -3.194], [0.0, 0.0, -3.194], [-2.555, -3.613, -3.194], [-5.11, 0.0, -3.194], [-2.555, -0.903, -1.916], [-5.11, -4.517, -1.916], [-5.11, 2.71, -1.916], [-2.555, -4.517, -1.916], [-5.11, -0.903, -1.916], [-3.832, -5.42, -1.916], [-3.832, -1.807, -1.916], [-6.387, -1.807, -1.916], [-1.278, -1.807, -1.916], [-3.832, 1.807, -1.916], [-3.832, -6.323, -0.639], [-3.832, -2.71, -0.639], [-6.387, -2.71, -0.639], [-1.278, -2.71, -0.639], [-3.832, 0.903, -0.639], [-2.555, -3.613, -0.639], [-2.555, 0.0, -0.639], [-5.11, 0.0, -0.639], [-2.555, -7.227, -0.639], [-5.11, -3.613, -0.639], [-2.555, -4.517, 0.639], [-2.555, -0.903, 0.639], [-5.11, -0.903, 0.639], [-5.11, 2.71, 0.639], [-5.11, -4.517, 0.639], [-1.278, -1.807, 0.639], [-3.832, -5.42, 0.639], [-3.832, 1.807, 0.639], [-6.387, -1.807, 0.639], [-3.832, -1.807, 0.639], [-1.278, -2.71, 1.916], [-3.832, -6.323, 1.916], [-3.832, 0.903, 1.916], [-6.387, -2.71, 1.916], [-3.832, -2.71, 1.916], [-2.555, -7.227, 1.916], [-2.555, -3.613, 1.916], [-5.11, -3.613, 1.916], [-5.11, 0.0, 1.916], [-2.555, 0.0, 1.916], [-5.11, 2.71, 3.194], [-2.555, -4.517, 3.194], [-5.11, -4.517, 3.194], [-5.11, -0.903, 3.194], [-2.555, -0.903, 3.194], [-6.387, -1.807, 3.194], [-1.278, -1.807, 3.194], [-3.832, -1.807, 3.194], [-3.832, 1.807, 3.194], [-3.832, -5.42, 3.194], [-2.554, 0.003, 4.432], [-2.55, -7.225, 4.449], [-5.109, -3.608, 4.458], [-1.277, 0.895, 4.469], [-6.385, -2.713, 4.467], [-3.834, 0.889, 4.471], [-3.84, -2.714, 4.466], [-2.557, -3.61, 4.474], [-1.278, -2.713, 4.495], [-5.118, -0.01, 4.477], [-3.83, 1.834, 5.668], [-6.387, -1.799, 5.708], [-5.092, 2.699, 5.732], [-5.12, -4.531, 5.759], [-3.821, -5.41, 5.741], [-2.539, -4.534, 5.751], [-1.264, -1.812, 5.761], [-2.573, -0.941, 5.768], [-5.111, -0.91, 5.771], [-3.849, -1.849, 5.771], [-2.544, 0.154, 6.735], [-2.559, -7.22, 6.965], [-1.288, 0.803, 6.966], [-3.828, -2.795, 6.982], [-6.401, -2.69, 7.012], [-5.107, -3.604, 7.037], [-2.57, -3.629, 7.053], [-3.803, 0.851, 7.087], [-1.283, -2.68, 7.099], [-5.096, -0.049, 7.096], [-3.813, 2.026, 8.042], [-6.389, -1.571, 8.048], [-5.11, 2.713, 8.267], [-5.139, -0.92, 8.398], [-2.48, -4.478, 8.4], [-1.137, -1.837, 8.417], [-5.241, -4.44, 8.446], [-3.892, -2.666, 9.259], [-3.832, -6.106, 9.287], [-1.747, -1.79, 9.705], [-6.164, -0.387, 10.397], [-4.196, 2.752, 10.519], [-7.129, -2.377, 11.019], [-2.32, -1.39, 12.121], [-3.565, -5.22, 12.554], [-5.539, -2.559, 13.005], [-4.401, 0.938, 13.507], [-0.575, -0.045, 15.295], [-1.834, -4.051, 15.345], [-5.096, -4.616, 16.01], [-3.673, -1.367, 15.908], [-5.15, 1.078, 17.8], [-6.287, -2.201, 18.231]]}, "structure_relaxed_in_r2scan": {"lattice_angstrom": [[-5.11, 3.613, 0.0], [-2.555, -7.227, 0.0], [-1.006, 4.288, 30.866]], "species": ["Tb", "Tb", "N", "Tb", "N", "Tb", "B", "Tb", "N", "N", "N", "B", "N", "B", "B", "B", "N", "N", "N", "B", "N", "B", "N", "B", "N", "N", "B", "B", "B", "N", "B", "B", "N", "N", "B", "B", "N", "B", "N", "N", "N", "N", "B", "B", "N", "N", "N", "N", "N", "B", "B", "B", "B", "B", "N", "N", "N", "N", "N", "B", "B", "B", "B", "B", "N", "N", "N", "N", "N", "B", "B", "B", "B", "B", "N", "N", "N", "N", "N", "B", "B", "B", "B", "B", "N", "N", "N", "N", "N", "B", "B", "B", "B", "B", "N", "N", "N", "N", "N", "B", "B", "B", "B", "B", "B", "B", "B", "N", "N", "N", "N", "B", "N", "B", "B", "B", "N", "N", "B", "N", "B", "N", "N", "B", "B", "B", "N", "N", "N", "B", "B", "N", "N", "B", "B", "B", "N", "N", "N", "B", "N", "Tb", "Tb", "N", "Tb", "Tb", "N", "Tb", "Tb", "Tb", "Tb", "Tb", "Tb", "Tb", "Tb", "Tb", "Tb"], "cartesian_positions_angstrom": [[-5.88, -0.324, -12.318], [-4.822, 3.231, -11.457], [-5.023, 0.885, -10.649], [-2.564, -1.762, -10.123], [-6.832, -3.381, -9.346], [-4.714, -4.328, -9.266], [-4.927, 1.165, -9.207], [-6.028, -1.132, -9.103], [-4.07, -2.276, -8.626], [-1.104, -2.349, -8.544], [-3.716, 1.068, -8.401], [-2.632, -7.157, -8.29], [-1.294, 0.898, -8.272], [-2.567, 0.264, -8.062], [-3.918, -1.766, -7.183], [-1.247, -1.761, -7.153], [-2.589, -0.87, -7.085], [-5.07, 2.782, -7.036], [-2.525, -4.607, -7.024], [-3.798, 1.874, -7.022], [-5.076, -4.543, -6.957], [-3.819, -5.407, -6.942], [-5.186, -0.954, -6.947], [-6.409, -1.64, -6.632], [-1.277, -2.676, -5.812], [-3.817, -2.709, -5.81], [-2.549, -3.575, -5.814], [-5.126, 0.027, -5.773], [-5.07, -3.616, -5.774], [-3.852, 0.911, -5.75], [-2.573, 0.014, -5.737], [-2.562, -7.225, -5.724], [-1.279, 0.885, -5.702], [-6.386, -2.745, -5.7], [-3.832, -1.805, -4.504], [-1.285, -1.805, -4.499], [-2.562, -0.902, -4.483], [-3.829, 1.814, -4.471], [-2.551, -4.501, -4.468], [-5.115, 2.703, -4.466], [-5.113, -0.893, -4.456], [-5.1, -4.51, -4.458], [-3.832, -5.412, -4.456], [-6.386, -1.788, -4.424], [-3.832, -2.71, -3.194], [-3.832, 0.903, -3.194], [-1.278, -2.71, -3.194], [-3.832, -6.323, -3.194], [-6.387, -2.71, -3.194], [-2.555, 0.0, -3.194], [-5.11, -3.613, -3.194], [0.0, 0.0, -3.194], [-2.555, -3.613, -3.194], [-5.11, 0.0, -3.194], [-2.555, -0.903, -1.916], [-5.11, -4.517, -1.916], [-5.11, 2.71, -1.916], [-2.555, -4.517, -1.916], [-5.11, -0.903, -1.916], [-3.832, -5.42, -1.916], [-3.832, -1.807, -1.916], [-6.387, -1.807, -1.916], [-1.278, -1.807, -1.916], [-3.832, 1.807, -1.916], [-3.832, -6.323, -0.639], [-3.832, -2.71, -0.639], [-6.387, -2.71, -0.639], [-1.278, -2.71, -0.639], [-3.832, 0.903, -0.639], [-2.555, -3.613, -0.639], [-2.555, 0.0, -0.639], [-5.11, 0.0, -0.639], [-2.555, -7.227, -0.639], [-5.11, -3.613, -0.639], [-2.555, -4.517, 0.639], [-2.555, -0.903, 0.639], [-5.11, -0.903, 0.639], [-5.11, 2.71, 0.639], [-5.11, -4.517, 0.639], [-1.278, -1.807, 0.639], [-3.832, -5.42, 0.639], [-3.832, 1.807, 0.639], [-6.387, -1.807, 0.639], [-3.832, -1.807, 0.639], [-1.278, -2.71, 1.916], [-3.832, -6.323, 1.916], [-3.832, 0.903, 1.916], [-6.387, -2.71, 1.916], [-3.832, -2.71, 1.916], [-2.555, -7.227, 1.916], [-2.555, -3.613, 1.916], [-5.11, -3.613, 1.916], [-5.11, 0.0, 1.916], [-2.555, 0.0, 1.916], [-5.11, 2.71, 3.194], [-2.555, -4.517, 3.194], [-5.11, -4.517, 3.194], [-5.11, -0.903, 3.194], [-2.555, -0.903, 3.194], [-6.387, -1.807, 3.194], [-1.278, -1.807, 3.194], [-3.832, -1.807, 3.194], [-3.832, 1.807, 3.194], [-3.832, -5.42, 3.194], [-2.546, 0.008, 4.436], [-2.552, -7.226, 4.455], [-5.109, -3.607, 4.468], [-1.273, 0.907, 4.464], [-6.388, -2.705, 4.469], [-3.831, 0.893, 4.47], [-3.84, -2.705, 4.472], [-2.564, -3.61, 4.477], [-1.28, -2.708, 4.493], [-5.118, -0.01, 4.489], [-3.825, 1.833, 5.687], [-6.393, -1.791, 5.731], [-5.092, 2.694, 5.726], [-5.119, -4.526, 5.759], [-3.824, -5.404, 5.759], [-2.548, -4.52, 5.748], [-1.269, -1.812, 5.778], [-2.572, -0.926, 5.763], [-5.112, -0.897, 5.784], [-3.853, -1.839, 5.798], [-2.534, 0.152, 6.76], [-2.564, -7.209, 6.976], [-1.291, 0.82, 6.964], [-3.827, -2.78, 6.994], [-6.405, -2.685, 7.016], [-5.1, -3.594, 7.062], [-2.58, -3.622, 7.074], [-3.794, 0.878, 7.089], [-1.286, -2.674, 7.088], [-5.1, -0.024, 7.132], [-3.806, 2.045, 8.068], [-6.404, -1.557, 8.06], [-5.094, 2.731, 8.267], [-5.162, -0.888, 8.393], [-2.492, -4.46, 8.397], [-1.137, -1.804, 8.392], [-5.235, -4.418, 8.445], [-3.874, -2.566, 9.282], [-3.86, -6.082, 9.293], [-1.742, -1.761, 9.676], [-6.214, -0.387, 10.447], [-4.269, 2.776, 10.607], [-7.202, -2.354, 10.972], [-2.287, -1.504, 12.243], [-3.573, -5.263, 12.583], [-5.462, -2.549, 13.114], [-4.369, 0.874, 13.424], [-0.485, -0.112, 15.227], [-1.804, -3.964, 15.237], [-5.033, -4.674, 16.067], [-3.615, -1.314, 15.919], [-5.12, 1.077, 17.79], [-6.356, -2.238, 18.008]]}}], "notes_on_the_results": {"known_limit": "This design's search didn't favour stoichiometric faces.", "notes": ["in cell 1 one or more of the contact's atoms have at least four N neighbours, as in their nitride, which the mixed layer's thickness can miss; the barrier is that of this reacted interface", "in cell 1 the two interfaces together hold much more N than the semiconductor's formula gives, as the search could add and remove atoms; a real contact with less N to draw on could have another barrier", "in its cell the two crystals have mixed, so the interface isn't abrupt: the barrier there is that of the mixed layer found, and not of the contact's own crystal and face, and the interface energy includes the heat of that reaction, as far as this thin cell and short search let it go", "the search could add or remove atoms at the chemical potentials given, as if from a reservoir, and the interface energy includes what that gained; had the two crystals been their only source, with pure elements left over, the same cells would give 1.97 J/m², or less if those elements reacted in turn", "the bulk lattices, and any relaxation that isn't's, with its printed forces, are from older builds, which hold a lanthanide's 4f shell in the core by other PAW files: pslibrary's, with an added f projector"]}, "run_times": ["structure search with the learned potential PET-MAD (157 atoms): 697 s on 16 vCPUs (AMD EPYC).", "r²SCAN relaxation in our DFT code (157 atoms): 466 s on 16 vCPUs (Intel Xeon).", "r²SCAN single point of a contact's cell in our DFT code (157 atoms): 42 s on 16 vCPUs (AMD EPYC).", "r²SCAN single point of the bulk semiconductor in our DFT code (2 atoms): 2 s on 16 vCPUs (AMD EPYC).", "r²SCAN single points of the bulk references in our DFT code, 3 runs (2 to 12 atoms): 3 to 5 s each on 8 vCPUs (AMD EPYC, Intel Xeon).", "r²SCAN single points of the bulk references in our DFT code (2 atoms): 7 s on 16 vCPUs (AMD EPYC)."]}